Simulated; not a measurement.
{"formula": "Pb4I3Br5", "space_group": "P3m1", "property": "band gap", "method": {"name": "HSE06, without phonons or spin–orbit coupling, but for the values that name the coupling", "program": "dft", "known_error": "In our tests on ten halides of Tl or Pb, HSE06 without spin–orbit coupling missed the measured gap by 0.3 eV on average, either way."}, "notes": ["The change that spin–orbit coupling makes to the gap is from HSE06 made self-consistent with it.", "In our tests on five halides of Tl or Pb, HSE06's gap with the coupling was 0.4 to 1.0 eV narrower than the measured one."], "structure": {"cell": {"a": 4.474, "c": 26.113}, "sites": [["Pb", "1a", 0, 0, 0], ["Pb", "1a", 0, 0, 0.2559], ["Pb", "1b", "1/3", "2/3", 0.4897], ["Pb", "1b", "1/3", "2/3", 0.745], ["I", "1a", 0, 0, 0.5637], ["I", "1a", 0, 0, 0.8189], ["I", "1b", "1/3", "2/3", 0.074], ["Br", "1b", "1/3", "2/3", 0.3177], ["Br", "1c", "2/3", "1/3", 0.1933], ["Br", "1c", "2/3", "1/3", 0.4278], ["Br", "1c", "2/3", "1/3", 0.6828], ["Br", "1c", "2/3", "1/3", 0.938]], "relaxed_in": "r²SCAN+rVV10", "starting_structure": "a calculated one from the Open Quantum Materials Database"}, "values": {"band_gap_eV": 3.01, "gap_type": "direct", "valence_top_at": "Γ", "conduction_bottom_at": "Γ", "least_direct_gap_eV": 3.01, "band_gap_with_spin_orbit_eV": 2.29, "gap_type_with_spin_orbit": "indirect, but nearly direct", "least_direct_gap_with_spin_orbit_eV": 2.31}, "ground_state": {"method": "r²SCAN+rVV10", "program": "dft", "energy_above_hull_meV_per_atom": 28, "band_gap_eV": 2.55, "band_gap_with_spin_orbit_eV": 1.88, "magnetic_order": "none"}, "run_times": {"this_property": ["HSE06 single point with band energies, 2 runs (12 atoms): 18 s (16 k-points, bands at 1 k-point) and 73 s (25 k-points, bands at 5 k-points) on 16 vCPUs (Intel Xeon).", "HSE06+SOC single point with band energies (12 atoms, 16 k-points, bands at 1 k-point): 2.0 min on 32 vCPUs (Intel Xeon).", "Together these used 89 vCPU-minutes."]}}